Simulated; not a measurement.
{"formula": "Ti6VAl3", "space_group": "P2_1/m", "property": "magnetic ground state among collinear orders", "method": {"name": "r²SCAN", "program": "dft", "known_error": "On metals of V to Ni other than oxides and halides in our tests, it told rightly whether a magnet has a net moment or is an antiferromagnet in 82 of 96, made strong magnets' net moments 14% too large on average, and gave moments to 13 of 22 that have no magnetic order. Its competing phases and elements may have used any of our builds. Put on one zero, their energies agreed within 0.13 meV per atom in nine of ten, but about one magnetic run in fifty ended in another state."}, "notes": ["The moments are spins alone, and a site's is that within a sphere whose radius is about 0.4 of its atom's shortest bond.", "A label such as Ti1 counts that element's sites, in the structure's order.", "Plain r²SCAN's moments in the antiferromagnetic metals that we tested were about right where the measured ones are large, but 1 to 2 μB too high where those are about 2 μB or less. Plain r²SCAN also gives moments, small or large, to many metals that have no magnetic order."], "caution": "Some of these results are doubtful; see the notes after them.", "structure": {"cell": {"a": 7.721, "b": 4.604, "c": 9.889, "beta": 111.19}, "sites": [["Ti", "2e", 0.0435, 0.25, 0.4254], ["Ti", "2e", 0.2528, 0.25, 0.0213], ["Ti", "2e", 0.3545, 0.25, 0.3256], ["Ti", "2e", 0.423, 0.25, 0.6211], ["Ti", "2e", 0.6493, 0.25, 0.2206], ["Ti", "2e", 0.8432, 0.25, 0.8291], ["V", "2e", 0.5448, 0.25, 0.9109], ["Al", "2e", 0.1326, 0.25, 0.7257], ["Al", "2e", 0.735, 0.25, 0.5305], ["Al", "2e", 0.9449, 0.25, 0.125]], "relaxed_in": "r²SCAN", "starting_structure": "a calculated one from the Alexandria database"}, "values": {"magnetic_order": "antiferromagnetic", "kind_of_order_is_decided_in_this_method": true, "net_moment_μB_per_formula_unit": 0.0, "site_moments_μB": {"Ti1": [0.6, -0.6], "Ti2": [0.19, -0.19], "Ti3": [0.85, -0.85], "Ti4": [0.19, -0.19], "Ti5": [0.35, -0.35], "Ti6": [0.09, -0.09], "V": [1.87, -1.87]}, "list_of_orders": [{"order": "spins opposed in all of the Ti1–Ti3 pairs at 2.84 Å, none of the Ti1–Ti1 pairs at 2.96 Å, none of the V–V pairs at 3.12 Å, all of the Ti3–Ti3 pairs at 4.01 Å and all of the V–V pairs at 6.94 Å", "energy_meV_per_magnetic_atom": -64}, {"order": "the ground state's order (spins opposed in all of the Ti1–Ti3 pairs at 2.84 Å, none of the Ti1–Ti1 pairs at 2.96 Å, all of the V–V pairs at 3.12 Å, all of the Ti3–Ti3 pairs at 4.01 Å and none of the V–V pairs at 6.94 Å)", "energy_meV_per_magnetic_atom": -54}, {"order": "spins opposed in all of the V–V pairs at 3.12 Å, all of the Ti3–Ti3 pairs at 4.01 Å and all of the V–V pairs at 6.94 Å (0.8 μB on only half of the Ti)", "energy_meV_per_magnetic_atom": -39}, {"order": "parallel spins (0.3 μB on Ti)", "energy_meV_per_magnetic_atom": 0}]}, "ground_state": {"method": "r²SCAN", "program": "dft", "energy_above_hull_meV_per_atom": 37}, "notes_on_the_results": {"notes": ["By their coarse meshes of k-points, the list's energies can be several meV off.", "Spins are opposed in all of the V–V pairs at 3.13 Å. The spins form alternating (120) layers, 2.2 Å apart.", "This is the lowest state found from 11 collinear starts. The list's distances and energies, per V, are from rougher runs with fewer k-points, on the structure to which parallel spins first relaxed. With the two compared states relaxed and with the full k-points, this state lies 62 meV per V below the state that parallel spins led to. The order that is lowest in the list ends 9.7 meV per V above this one. The list leaves out further states, from −24 up."]}}